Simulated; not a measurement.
{"material": "amorphous Ga₄₈In₂₈Sn₂₄ oxide", "nominal_atomic_percent": {"Ga": 18.32, "In": 10.69, "O": 61.83, "Sn": 9.16}, "how_its_cells_were_made": "The learned potential PET-MAD-S 1.6 cooled 6 melts of about 99 atoms (starting temperature 3400 to 3900 K) at 74 to 85 K/ps, with its pressure corrected to DFT's, to 45% of their starting temperature, and then to 300 K in a few ps. VASP, in r²SCAN+rVV10 without spin, then relaxed each glass's atoms and volume at 0 K. Springs kept the hot anions from pairing. So fast a quench leaves more disorder than a real glass has, and the composition may really crystallise or unmix.", "cell": "Number 2 of 6. One cell's values scatter about the glass's.", "atoms_in_the_cell": {"Ga": 18, "In": 10, "O": 60, "Sn": 9}, "structure": {"method": "A learned potential's quench, last relaxed in r²SCAN+rVV10 by our DFT code.", "cubic_cell_side_angstrom": 10.569, "positions_angstrom": {"Ga": [[6.6, 9.01, 3.86], [4.81, 5.42, 8.08], [8.69, 2.04, 6.52], [4.77, 3.22, 2.83], [7.94, 9.98, 1.11], [9.44, 1.8, 1.09], [2.38, 0.89, 6.57], [4.37, 7.12, 3.19], [10.44, 9.99, 5.29], [9.19, 7.3, 2.62], [3.92, 7.05, 10.5], [1.94, 7.45, 5.32], [0.45, 2.77, 8.73], [9.71, 7.73, 6.65], [1.98, 3.14, 1.09], [9.76, 10.34, 8.0], [3.39, 3.11, 8.42], [5.76, 3.13, 6.09]], "In": [[6.85, 5.9, 4.78], [6.81, 8.13, 9.16], [7.4, 1.72, 3.44], [8.25, 5.03, 7.96], [2.74, 4.41, 5.07], [9.85, 4.83, 0.17], [2.17, 9.02, 8.5], [1.42, 6.27, 2.15], [1.56, 5.86, 8.08], [4.61, 10.06, 0.73]], "O": [[3.35, 4.6, 7.13], [0.77, 4.41, 1.57], [7.62, 4.34, 9.98], [1.1, 1.62, 1.77], [4.5, 2.12, 7.04], [8.57, 5.67, 1.62], [2.17, 2.95, 9.85], [5.52, 10.0, 5.11], [1.85, 2.38, 7.48], [10.55, 4.61, 8.65], [5.23, 1.4, 3.03], [2.85, 7.6, 7.01], [9.85, 1.22, 5.28], [5.72, 5.86, 2.82], [0.42, 8.16, 2.2], [2.99, 10.33, 2.0], [3.8, 8.77, 9.85], [3.62, 10.28, 7.43], [4.97, 3.85, 9.19], [0.63, 10.42, 3.65], [5.49, 7.09, 7.76], [0.87, 3.59, 4.56], [0.99, 9.44, 10.2], [5.07, 8.9, 2.71], [9.3, 2.35, 2.84], [8.46, 6.83, 9.05], [7.08, 1.93, 5.54], [8.58, 8.18, 1.04], [10.34, 6.13, 3.55], [1.05, 5.73, 6.01], [7.56, 1.5, 0.86], [5.34, 7.3, 4.94], [8.71, 6.29, 6.21], [7.84, 7.66, 3.87], [6.47, 9.59, 0.07], [8.82, 9.48, 9.27], [9.02, 9.47, 6.5], [7.61, 10.27, 2.97], [3.12, 8.94, 4.87], [10.03, 2.78, 10.33], [3.08, 3.62, 2.47], [2.81, 6.31, 4.06], [8.03, 4.35, 4.23], [0.33, 7.72, 8.13], [0.96, 10.26, 7.07], [9.71, 0.01, 1.12], [6.16, 9.47, 7.62], [3.3, 7.0, 1.63], [0.28, 8.19, 5.25], [9.69, 1.56, 8.03], [7.0, 1.87, 8.31], [9.24, 3.76, 6.61], [2.64, 1.27, 4.78], [5.92, 3.59, 1.39], [6.33, 4.72, 6.87], [4.78, 3.81, 4.64], [3.25, 5.93, 9.28], [5.76, 6.69, 10.49], [4.85, 1.2, 9.95], [0.54, 6.53, 0.02]], "Sn": [[0.52, 1.85, 3.73], [0.99, 9.99, 1.65], [3.93, 10.49, 3.84], [6.7, 5.44, 1.12], [9.94, 8.02, 10.06], [5.44, 0.64, 8.07], [9.86, 4.88, 5.01], [6.43, 2.64, 10.14], [4.67, 8.51, 6.43]]}}, "density": {"method": "The volume that VASP's r²SCAN+rVV10 gave after the learned potential's quench.", "known_error": "It was 4% from the measured density (root mean square) in 45 oxide glasses and dense films.", "g_per_cm3": 6.23}, "thermal_conductivity": {"method": "Calculated by the harmonic theory of Allen and Feldman, in r²SCAN+rVV10 without spin, by our plane-wave PAW DFT code. That relaxed the cell's atoms again at its volume, to 0.003 eV/Å, and found its force constants by perturbation theory, at 500 eV and Γ. They were interpolated to 4×4×4 wavevectors, with the long-ranged forces of the Born charges. A mode's diffusivity sums its couplings to the others by the heat flux, and we gave that sum's delta function a Gaussian's standard deviation of 1.1 meV, which is four spacings of the lower half of the modes. The modes have Bose–Einstein statistics, and the structure is frozen at every temperature. Anharmonicity, the long free paths of sound waves, any electrons' heat and a film's interfaces are left out.", "known_error": "It usually reads low, and it failed its check on films. For about 55 bulk oxide glasses at room temperature, it gave a median 0.8 of the measured value, and 0.65 to 1.1 for eight in ten. About a quarter of those were measured as diffusivities, which we multiplied by our own heat capacities. For 19 oxide and nitride films the median was 0.8 too, but that range was 0.5 to 1.6, and it predicted the changes between one laboratory's films no better than assuming none. In–Zn and In–Ga–Zn oxides read 0.45 to 0.75, and no oxide of Hf or Zr could be checked. Other temperatures are nearly unchecked, and the cold values can be much lower still, as Si₃N₄'s was at 100 K.", "at_300_k_w_per_m_k": 0.843, "along_x_y_and_z_at_300_k_w_per_m_k": [0.853, 0.851, 0.825], "by_temperature_w_per_m_k": {"100 K": 0.456, "150 K": 0.609, "200 K": 0.716, "250 K": 0.791, "300 K": 0.843, "400 K": 0.908, "500 K": 0.943, "600 K": 0.964}}, "dielectric_response": {"method": "Perturbation theory in r²SCAN+rVV10 by our DFT code, on a shifted 2×2×2 mesh, with the ions' part from the harmonic modes at Γ. One soft mode can dominate that part in a cell.", "known_error": "These weren't themselves checked against measurements. In 356 oxide cells both constants were a median 2% above those of a method in VASP, whose static constant erred by about 25% against measured oxides. That one was 1.6 to 1.8 times too high for five of nine films with much La or Zr, and only 0.4 to 0.6 of the four highest measured constants, those of Nb₂O₅, SrTa₂O₆, LaLuO₃ and a bismuth borate.", "electronic_dielectric_constant": 4.13, "static_dielectric_constant": 14.7, "mean_born_charges_e": {"Ga": 3.0, "In": 3.37, "O": -2.07, "Sn": 4.05}}, "run_times": ["r²SCAN+rVV10 relaxation, perturbation theory with a field and Allen–Feldman sums in our DFT code (97 atoms): 444 s on 16 vCPUs (AMD EPYC)."]}